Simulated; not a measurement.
{"formula": "FeCo7", "space_group": "Cmmm", "property": "orbital make-up of the electronic states", "method": {"name": "r²SCAN, with Löwdin's projections of the states", "program": "our DFT code", "known_error": "In our tests on 61 crystals, our DFT code and VASP agreed within 0.05 eV on a centre and 1 point on a share nine times in ten, but another choice of orbitals often changes a share by 10 to 60% of itself, and typically moves a centre by 0.1 eV, or by 0.3 for an early metal's d and 0.7 for a metal's p."}, "notes": ["Our DFT code projects the states on free atoms' orbitals, made orthogonal by Löwdin's method, and our own script averages over energy, so counts and shares are approximate.", "A shell's centre is the mean energy of the middle 80% of its filled states, over all its element's atoms, and its marks are the means around their 10% and 90% points. Its count includes its share of the bonds, so a formally empty shell has one too.", "Energies are from the Fermi level, and states are counted down to −12 eV. A shell may have gaps between its marks, so its centre is a mean and needn't be a level. Weight in a distant band can pull a mark far out, and the centre too.", "Densities of states are of both spins, and are converged to about 5%, except beside narrow peaks and in dips. Those at the Fermi level are averaged over about 0.1 eV, so beside a steep edge they take in its tail.", "The rest of the states lies in shells that aren't named, such as most elements' outer s, or in no orbital, as between the atoms. Most metals' empty p shells aren't projected on, so their neighbours' counts and shares take in part of that weight.", "The remaining notes are on the crystal's structure and ground state.", "r²SCAN puts the magnetic metals Cr, Fe and Co too low in energy beside many of their compounds, so one that has been made can seem unstable, most of all where that element is among its competing phases.", "r²SCAN can give a metal moments that are too large, or that the real one lacks, and can choose the wrong order."], "structure": {"cell": {"a": 4.971, "b": 9.956, "c": 3.539}, "sites": [["Fe", "2a", 0, 0, 0], ["Co", "2b", 0.5, 0, 0], ["Co", "4i", 0, 0.253, 0], ["Co", "8q", 0.2473, 0.3735, 0.5]], "relaxed_in": "r²SCAN", "starting_structure": "a calculated one from the Alexandria database"}, "values": {"filled_shells": {"Fe 3d": {"electrons_per_atom": 6.7, "centre_eV": -3.11, "lower_mark_eV": -5.2, "upper_mark_eV": -1.1}, "Co 3d": {"electrons_per_atom": 7.8, "centre_eV": -2.86, "lower_mark_eV": -5.0, "upper_mark_eV": -1.0}}, "states_at_the_fermi_level_per_eV_per_atom": 0.56, "mean_states_per_eV_per_atom_in_ranges_from_the_fermi_level": {"−1.5 to 0 eV": 1.01, "−0.3 to 0 eV": 0.61, "0 to 0.3 eV": 0.62, "0 to 1.5 eV": 1.05}, "shares_at_the_fermi_level_percent": {"Co 3d": 74, "Fe 3d": 10, "the rest": 17}, "states_at_the_fermi_level_per_eV_per_atom_of_its_element": {"Fe 3d": 0.43, "Co 3d": 0.47}}, "ground_state": {"method": "r²SCAN", "program": "our DFT code", "energy_above_hull_meV_per_atom": 44, "magnetic_order": "ferromagnetic"}, "notes_on_the_results": {"notes": ["Within 1.5 eV of the Fermi level the density of states, per eV and atom and averaged over about 0.1 eV, is highest (1.86) at the lower end of that range. Within 1.5 eV of the Fermi level it is lowest (0.55) at −0.05 eV."]}, "run_times": {"this_property": ["Our DFT code, r²SCAN single point with density of states (8 atoms, 640 k-points, 4,275-point k-mesh for the density of states, spin-polarised): 65 s on 16 vCPUs (AMD EPYC)."]}}